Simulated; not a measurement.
{"formula": "Cd2(SO4)(OH)2", "space_group": "C2/c", "property": "point defect", "of": {"defect": "O vacancy", "site": ["O", "8f", 0.1816, 0.1335, 0.7995]}, "method": {"name": "DD-RSH-CAM supercell at one k-point, with the atoms held where r²SCAN left them after a search in PBEsol, and corrected for its size", "program": "VASP 6.6.1, with our DFT code for the band gap and the permittivities, and pydefect 0.10.1 for the correction", "known_error": "Seven anion vacancies' levels were 0.2 eV from measured ones on average."}, "notes": ["In our tests on nine oxides of Zn, Cd or main-group metals, DD-RSH-CAM's gap was always wider than the measured one, by 0.7 eV on average. So this gap may be too wide, and levels may lie nearer one edge or both than is given.", "The remaining notes are on the crystal's structure and ground state.", "The gap in r²SCAN is typically 20 to 30% too narrow, by our tests."], "caution": "Some of these results are doubtful; see the notes after them.", "structure": {"cell": {"a": 11.602, "b": 7.753, "c": 6.485, "beta": 116.74}, "sites": [["Cd", "8f", 0.2487, 0.0974, 0.1866], ["H", "8f", 0.0904, 0.1398, 0.6931], ["S", "4e", 0, 0.3132, 0.25], ["O", "8f", 0.0417, 0.2056, 0.108], ["O", "8f", 0.1093, 0.4248, 0.4058], ["O", "8f", 0.1816, 0.1335, 0.7995]], "relaxed_in": "r²SCAN", "starting_structure": "a calculated one from the Materials Project"}, "values": {"host_band_gap_eV": 6.92, "stable_charges": [2, 0], "further_charges_may_be_stable": true, "transition_levels": [{"charges": "+2/0", "above_valence_band_eV": 3.88, "below_conduction_band_eV": 3.04}]}, "ground_state": {"method": "r²SCAN", "program": "our DFT code", "energy_above_hull_meV_per_atom": 0, "magnetic_order": "none"}, "notes_on_the_results": {"notes": ["Charges from +2 to 0 were calculated, in a supercell of 88 atoms whose images lie 10.1 Å apart. There, at one mean-value k-point, away from Γ, VASP relaxed seven defect structures with PBEsol, and then, with r²SCAN, the best at each charge that the defect held. A relaxation stops, often at its first step in the second functional, once it is predicted to gain under 4 meV more in the first or 8 meV in the second, and that gain is counted. One that runs out of steps may have up to 50 meV left. The size correction (after Kumagai and Oba) uses a static permittivity of 7.0 to 8.1 by axis. Of two sites it is on the one that is lowest at a charge of +2, by 0.43 eV in PBEsol. Its other charges were started only there, and on another site its levels may differ.", "VASP then ran DD-RSH-CAM on three of the defect's structures and on the perfect cell, with the atoms held. Those are the states that were stable in r²SCAN or might become so, and the hybrid hasn't tested any other charge. The valence-band top is the perfect cell's highest level, moved by r²SCAN's step from its k-point to the true top, and the gap of 6.9 eV is DD-RSH-CAM's by our DFT code. DD-RSH-CAM's share of exact exchange falls from 100% at short range to 34% at long range, which is the inverse of the crystal's electronic permittivity, and is half way between at 0.3 Å.", "As the Fermi level rises through the gap, the defect's charge goes from +2 to 0. (+2/0) lies 3.88 eV above the valence-band top and 3.04 eV below the conduction-band bottom. It takes more than one electron at once (negative U), and there the charge +1 lies 0.93 eV higher. No negative state was found to be stable in the gap.", "Counting from the valence-band top, the study from r²SCAN's energies, in HSE06's gap of 4.6 eV, has (+2/0) at 2.15 eV. That puts (+2/0) 2.42 eV below HSE06's conduction-band bottom.", "At a charge of +2, one H atom nearby moves 1.2 Å away from the site, and then has 1 O at 1.00 Å. At a charge of 0, one H atom nearby moves 1.2 Å, into the empty site, and then has 3 Cd at 1.94 to 2.29 Å.", "At a charge of +2, DD-RSH-CAM leaves a force of 1.5 eV/Å, net of any in the perfect cell, on an atom, so that state might gain up to some tenths of an eV by relaxing.", "It didn't settle on every site, so a lower one may have been missed. No run was made at a negative charge, since the search stops where PBEsol shows no level of the defect's own for more electrons, so such a state isn't ruled out.", "At a charge of 0 it has in effect become H on O's site beside a vacancy of H. No barrier to that change was calculated, so a plain vacancy may persist, with other levels. Only the nearest neighbours are listed, so longer bonds may be left out."]}, "run_times": {"this_property": ["Our DFT code, r²SCAN DFPT permittivity and Born charges with their ground state (22 atoms, 36 k-points, further k-points of its own for the field's response): 24 s on 16 vCPUs (AMD EPYC).", "Our DFT code, RPA@r²SCAN dielectric matrix at one q-point with its ground state (22 atoms, 2 k-points, 1,087 empty bands, 150 eV screening cutoff): 32 s on 16 vCPUs (Intel Xeon).", "Our DFT code, DD-RSH-CAM single point (22 atoms, 3×3×3 k-mesh): 43 s on 16 vCPUs (AMD EPYC).", "Our DFT code, DD-RSH-CAM's screened stand-in single point with band energies (22 atoms, 3×3×3 k-mesh, bands at 1 k-point): 1.8 min on 16 vCPUs (Intel Xeon).", "Our DFT code, r²SCAN single point (22 atoms, 36 k-points): 15 s on 4 vCPUs (Intel Xeon).", "Our DFT code, HSE06 single point with band energies (22 atoms, 3×3×3 k-mesh, bands at 1 k-point): 52 s on 16 vCPUs (AMD EPYC).", "Our DFT code, r²SCAN single point with band energies (22 atoms, 75 k-points, bands at 4 k-points): 21 s on 4 vCPUs (Intel Xeon).", "Our DFT code, r²SCAN DFPT Γ-point phonons, permittivity and Born charges with their ground state (22 atoms, 36 k-points, further k-points of its own for the field's response): 46 s on 16 vCPUs (AMD EPYC).", "pydefect, finite-size charge corrections, 9 runs: 2 to 4 s each on 4 vCPUs, summing to 24 s.", "Its runs, timed or not, include those on the perfect crystal, and the semilocal search for the defect's structures."]}}